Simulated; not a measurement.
{"formula": "BaAcMnS4", "space_group": "Cmcm", "property": "band gap", "method": {"name": "HSE06, without phonons or spin–orbit coupling", "program": "dft", "known_error": "In our tests HSE06 and r²SCAN disagreed on which magnets are half-metals, as on Co₂MnSi and Co₂FeSi, and we have no test of one spin's gap against measurement."}, "notes": ["HSE06 exaggerates a metal's splitting of the spins, and can make a half-metal of one that really has no such gap, or no moments.", "The calculation keeps the crystal's symmetry, so it could miss a gap that needs orbitals or charges to order, or atoms to pair.", "The remaining notes are on the crystal's structure and ground state.", "Without a U, r²SCAN can turn an insulating sulfide or selenide with moments into a metal, as r²SCAN did GaV₄S₈ in our tests, though most such metals had no gap in HSE06 either.", "r²SCAN can give a metal moments that are too large, or that the real one lacks, and can choose the wrong order."], "structure": {"cell": {"a": 6.64, "b": 15.494, "c": 6.655}, "sites": [["Ba", "4c", 0, 0.1079, 0.25], ["Mn", "4c", 0, 0.7532, 0.25], ["Ac", "4c", 0, 0.384, 0.25], ["S", "4c", 0, 0.577, 0.25], ["S", "4c", 0, 0.9102, 0.25], ["S", "8d", 0.25, 0.25, 0]], "relaxed_in": "r²SCAN", "starting_structure": "a calculated one from the Alexandria database"}, "values": {"band_gap_eV": 0.0, "gap_of_one_spin_eV": 2.14}, "ground_state": {"method": "r²SCAN", "program": "dft", "energy_above_hull_meV_per_atom": 22, "band_gap_eV": 0.0, "band_gap_with_spin_orbit_eV": 0.0, "magnetic_order": "ferromagnetic"}, "notes_on_the_results": {"notes": ["The valence and conduction bands overlap, by at least 0.42 eV.", "It is a half-metal in HSE06: the minority spin has a gap of 2.14 eV, with the Fermi level about 0.6 eV above the gap's lower edge.", "In r²SCAN it is a half-metal too."]}, "run_times": {"this_property": ["HSE06 single point with band energies, 2 runs (14 atoms, 36 k-points, bands at 12 k-points, spin-polarised): 61 to 73 s each on 32 vCPUs (Intel Xeon).", "PBEsol+U single point, 2 runs (14 atoms, 15 k-points, spin-polarised): 27 to 32 s each on 4 vCPUs (Intel Xeon).", "PBEsol+U search for the lowest filling of the orbitals (14 atoms, 15 k-points, spin-polarised, light settings): 15 s on 4 vCPUs (Intel Xeon).", "Together these used 76 vCPU-minutes."]}}